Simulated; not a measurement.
{"formula": "KCuRe2O8", "space_group": "P-3", "property": "Bader charges", "method": {"name": "r²SCAN, with Bader's analysis of the density", "program": "our DFT code", "known_error": "In our tests on over 100 crystals, our DFT code's and VASP's mean charges of an element differed by 0.01 e in the median, and by about 0.3 e at most, in perchlorates, where our DFT code's match a calculation with all the electrons."}, "notes": ["A Bader charge is not an oxidation state: in a salt it's usually smaller, and in an alloy it also counts how the atoms share the space.", "Our own script averages the atoms' charges, and gives any maximum of the density on a bond between two like atoms of a non-metal or metalloid to those atoms.", "The values leave out spin–orbit coupling.", "The remaining notes are on the crystal's structure and ground state.", "r²SCAN binds monovalent Cu in oxides too weakly against divalent Cu and the metal, by about 0.1 eV for each Cu atom in our test against measurement. So it makes Cu₂O unstable against CuO and Cu, though the real one is stable.", "r²SCAN puts Cu's and Ag's filled d levels too high, so such a compound's gap is typically 0.8 to 1.5 eV too narrow, and can close."], "structure": {"cell": {"a": 5.567, "c": 7.239}, "sites": [["K", "1a", 0, 0, 0], ["Cu", "1b", 0, 0, 0.5], ["Re", "2d", "1/3", "2/3", 0.2503], ["O", "2d", "1/3", "2/3", 0.0113], ["O", "6g", 0.0898, 0.3362, 0.3264]], "relaxed_in": "r²SCAN", "starting_structure": "a calculated one from the Alexandria database"}, "values": {"mean_charges_e": {"K": 0.9, "Cu": 1.08, "Re": 2.86, "O": -0.96}, "mean_basin_volumes_Å3": {"K": 19.4, "Cu": 9.7, "Re": 12.4, "O": 17.2}}, "ground_state": {"method": "r²SCAN", "program": "our DFT code", "energy_above_hull_meV_per_atom": 37, "magnetic_order": "none"}, "run_times": {"this_property": ["Our DFT code, r²SCAN single point with Bader charges (12 atoms, 192 k-points): 9 s on 4 vCPUs (AMD EPYC)."]}}